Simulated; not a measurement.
{"what": "The least recoil energy that knocks SiF₂(OH) off a surface, as in sputtering and in the ion step of plasma atomic layer etching", "surface": "α-cristobalite SiO₂(101) with 4.9 F per nm², then modified (added HF: 6 in the cell, or 3.7 per nm²)", "kick": "It's given to the group SiF₂(OH), led by its Si, along the outward normal. All its atoms get the same velocity, whereas a real collision usually hits one. Of a recoil of the Si alone, only 34% would be the motion of the group as a whole, so its threshold could be quite different.", "series": "Other records change the material, its ending, the modifier, its coverage, the kicked atoms or the angle.", "method": "Born–Oppenheimer molecular dynamics in plane-wave PAW DFT, with r²SCAN in VASP, a cutoff of 400 eV and no dipole correction. It has Γ alone, Gaussian smearing of 0.08 eV, whose free energy it follows, and the PAW files F, H, O and Si.", "search": "The kicked atoms are given one common velocity, and the rest start still, at 0 K. Velocity Verlet moves them on VASP's forces, with no thermostat and a time step that keeps each move under about 0.1 Å. As bonds stretch, the electrons are solved again from spin-polarised starts, and a lower state is taken. A trial near the threshold then goes back to about where that state became the lower. The energy that it still gains is added to the outward motion of the kicked atoms and their ligands. A trial ends once the leading atom has turned back, or has come clear, with whatever it carries, by 2.5 Å more than the covalent radii's sum and at least 4 Å, or by 0.8 Å less once it's over the whole slab and pulled by under 0.2 eV/Å. One that does neither in 1.6 ps or 700 steps, or that nears the slab's next image, counts as not leaving. One that is clear counts as leaving if it has energy to spare. That is its kinetic energy along the normal, less the binding that remains and the numerical drift of the total energy, of which a hot molecule, or one with atoms that weren't kicked, is charged only its rise's share. The binding comes from the slab and the fragment calculated apart, each neutral and as it stands. Kicks are tried until one that takes it off and one that doesn't lie within 6%. That assumes that a stronger kick never does less, which can fail where the atom runs into others or can take them with it. Where that seemed likely, a weaker kick was tried too.", "limits": "This is one site and one direction, and counts only the first flight. What leaves is taken to be neutral, and the electrons stay in their lowest state that was found. Their total spin is free to change, which a real flight may be too quick for, and would then cost more. There are no vibrations, which would spread the threshold, and no spin–orbit coupling, which would lower it for a heavy open-shell atom. It isn't the ion energy at which sputtering begins, since an ion passes on only part of its energy, and that has to be turned outwards.", "check_against_measurements": "Three thresholds in r²SCAN were checked against electron-beam damage. A threshold's largest part is the energy to free an atom, which was checked by 24 elements' cohesive energies, without zero-point or spin–orbit terms. In r²SCAN those are a mean of 0.36 eV (6%) off, and the differences between elements 0.51 eV (25%), of which 94% have the right sign. The three thresholds meet the marks that were set beforehand, and those differences miss theirs, of 20%. Neither check has a surface of this sort, so it's unchecked.", "slab": "F₁₄H₁₄O₅₆Si₃₂, over 163 Å². The slab was cut from the bulk crystal, with two sheets of tetrahedra. Its lowest layers are held at the bulk's places, and their cut bonds are capped with H. Its top was annealed with the learned potential PET-MAD-S 1.6, and r²SCAN+rVV10 then chose among several forms. The modified layer is the lowest, in r²SCAN+rVV10 in our DFT code, of those that learned potentials proposed after 9,457 trial structures. A plasma leaves a layer that is less ordered, and often thicker. Its lattice is r²SCAN+rVV10's, from our DFT code. Its free atoms were relaxed in r²SCAN in VASP, to a largest force of 0.03 eV/Å.", "threshold_in_r²SCAN": {"eV": 13.1, "between_eV": [12.79, 13.49], "found": "as the middle of those two kicks, to within 2.7%", "the_Si_leaves_just_above_it_as": "SiF₂(OH)", "ratio_to_the_frozen_removal_energy": 1.96}, "the_kicked_atoms": {"about": "In r²SCAN, before the kick. Bonds are judged by distance, up to 1.25 times the covalent radii's sum, but none is counted between a compound's cations, and only one for an H on a non-metal. Bader's charges scatter by about 0.1 e between like atoms.", "kicked_mass_Da": 83.1, "depth_of_the_Si_under_the_highest_atom_Å": 1.03, "bonds_to_the_rest_Å": {"Si–O": [1.63]}, "bonds_within_the_group_Å": {"Si–O": [1.61], "Si–F": [1.57, 1.58], "O–H": [0.99]}, "Bader_charges_e": {"the_kicked_Si": 3.24, "the_whole_group": 0.8, "mean_of_the_atoms_that_hold_it": {"O": -1.61}}, "the_slab's_gap_on_these_k_points_eV": 6.81}, "frozen_removal_energy": {"about": "The energy to take the kicked atoms far away with every atom frozen, theirs and the slab's, as single points on the r²SCAN structure. The slab and the free atoms are each neutral, and each the lowest that a few starting spins led to. The other methods start from r²SCAN's electronic states, and only rVV10 has long-range dispersion. Nothing relaxes, so it's more than a desorption energy.", "eV": {"r²SCAN": 6.7, "r²SCAN+rVV10": 6.95, "PBEsol": 6.78, "RPBE": 5.75, "HSE06": 6.5}, "the_methods": "agree that it costs energy", "spread_eV": 1.19, "spread_%_of_r²SCAN's": 17.8, "moments_in_r²SCAN_μB": {"free SiF₂(OH)": 1, "the slab that is left": 1.0}}, "trials_in_r²SCAN": [{"kick_eV": 9.68, "outcome": "the Si turned back", "after_fs": 171, "steps_calculated": 115, "highest_rise_of_the_group's_centre_Å": 2.2, "gained_by_changes_of_spin_state_eV": 0.01, "drift_of_the_total_energy_%_of_the_kick": 3.1}, {"kick_eV": 12.1, "outcome": "the Si turned back", "after_fs": 445, "steps_calculated": 348, "highest_rise_of_the_group's_centre_Å": 3.03, "gained_by_changes_of_spin_state_eV": 0.05, "drift_of_the_total_energy_%_of_the_kick": 3.1}, {"kick_eV": 12.79, "outcome": "the Si turned back", "after_fs": 325, "steps_calculated": 226, "highest_rise_of_the_group's_centre_Å": 3.24, "gained_by_changes_of_spin_state_eV": 0.05, "drift_of_the_total_energy_%_of_the_kick": 0.5}, {"kick_eV": 13.49, "outcome": "SiF₂(OH) leaves", "after_fs": 138, "steps_calculated": 93, "highest_rise_of_the_group's_centre_Å": 3.69, "kinetic_energy_along_the_normal_eV": 0.83, "binding_that_remains_eV": 0.05, "spare_eV": 0.69, "gained_by_changes_of_spin_state_eV": 0.01, "drift_of_the_total_energy_%_of_the_kick": 1.5}, {"kick_eV": 15.12, "outcome": "SiF₂(OH) leaves", "after_fs": 102, "steps_calculated": 74, "highest_rise_of_the_group's_centre_Å": 3.97, "kinetic_energy_along_the_normal_eV": 4.03, "binding_that_remains_eV": 0.8, "spare_eV": 3.19, "gained_by_changes_of_spin_state_eV": 0.03, "drift_of_the_total_energy_%_of_the_kick": 0.5}], "the_slowest_flight_that_left": {"about": "In r²SCAN, after the kick of 13.49 eV. The rise, the kinetic energy and the pull are along the normal, for the centre of mass of the kicked atoms with any ligands that hung on them, less any that have broken away. Their moment is that within the PAW spheres, which hold only part of it.", "columns": ["fs", "rise_Å", "kinetic_energy_eV", "the_cell's_potential_energy_eV", "pull_back_eV_per_Å", "moment_μB"], "rows": [[10.3, 0.56, 11.27, 1.89, 5.35, 0.0], [20.8, 1.06, 8.63, 3.71, 5.1, 0.0], [32.06, 1.53, 6.29, 5.54, 4.93, 0.0], [46.43, 2.02, 3.96, 7.75, 4.52, 0.0], [65.93, 2.52, 2.05, 9.7, 2.76, 0.0], [91.43, 3.0, 1.2, 10.71, 1.25, 0.0], [124.43, 3.5, 0.86, 10.88, 0.24, 0.34]], "hardest_pull_eV_per_Å": 5.35, "at_a_rise_of_Å": 0.56, "as_SiF₂(OH)_comes_clear": {"angle_from_the_normal_deg": 26, "kinetic_energy_of_its_sideways_motion_eV": 0.19, "kinetic_energy_of_its_rotation_and_vibration_eV": 0.44, "kinetic_energy_of_the_slab_eV": 1.11, "largest_move_of_an_atom_of_the_slab_Å": 1.77}}, "tests_of_the_method": {"The frozen removal energy in r²SCAN on a shifted 2×2 mesh": {"eV": 6.7, "difference_eV": 0.0, "difference_%": 0.0}}, "structure": {"about": "In Å, with atoms counted from 0.", "cell": [[12.857, 0.0, 0.0], [-2.052, 12.692, 0.0], [0.0, 0.0, 23.5]], "symbols": ["O", "O", "O", "O", "Si", "Si", "Si", "Si", "O", "O", "O", "O", "Si", "Si", "Si", "Si", "O", "O", "O", "O", "O", "O", "O", "O", "Si", "Si", "Si", "Si", "O", "O", "O", "O", "H", "H", "H", "H", "H", "H", "H", "H", "Si", "O", "O", "O", "O", "Si", "O", "Si", "O", "O", "Si", "O", "Si", "O", "F", "F", "Si", "O", "O", "O", "O", "Si", "Si", "O", "O", "Si", "O", "O", "F", "H", "Si", "O", "O", "O", "O", "Si", "O", "Si", "O", "O", "Si", "O", "Si", "O", "F", "Si", "O", "O", "O", "O", "Si", "O", "Si", "O", "O", "Si", "O", "Si", "O", "F", "F", "H", "H", "F", "F", "H", "F", "F", "F", "H", "F", "O", "Si", "F", "F", "H"], "positions": [[7.535, 10.621, 3.332], [5.86, 1.102, 3.332], [11.262, 7.448, 3.332], [2.133, 4.275, 3.332], [8.264, 12.061, 3.355], [6.589, 2.542, 3.355], [-0.866, 8.888, 3.355], [2.862, 5.715, 3.355], [9.266, 0.518, 3.774], [5.539, 3.691, 3.774], [10.942, 10.037, 3.774], [1.812, 6.864, 3.774], [3.929, 9.813, 3.843], [2.254, 0.294, 3.843], [7.656, 6.64, 3.843], [11.383, 3.467, 3.843], [5.402, 9.162, 3.898], [1.675, 12.335, 3.898], [9.129, 5.989, 3.898], [0.0, 2.816, 3.898], [4.058, 11.358, 4.29], [2.383, 1.84, 4.29], [7.785, 8.186, 4.29], [11.512, 5.013, 4.29], [6.907, 9.536, 4.345], [5.232, 0.017, 4.345], [10.634, 6.363, 4.345], [1.505, 3.19, 4.345], [9.48, 12.096, 4.414], [7.806, 2.577, 4.414], [0.351, 8.923, 4.414], [4.078, 5.75, 4.414], [8.755, 12.333, 2.0], [7.08, 2.814, 2.0], [-0.375, 9.16, 2.0], [3.353, 5.987, 2.0], [3.405, 9.703, 2.474], [1.73, 0.184, 2.474], [7.132, 6.53, 2.474], [10.859, 3.357, 2.474], [9.106, 1.719, 4.849], [2.95, 9.018, 4.865], [6.907, 10.162, 5.833], [8.94, 1.146, 6.348], [5.633, 8.583, 7.46], [6.366, 10.026, 7.352], [5.262, 11.183, 7.665], [9.515, 1.307, 7.854], [10.979, 0.641, 7.983], [2.249, 9.271, 8.185], [5.058, 7.405, 8.375], [7.516, 10.276, 8.439], [5.12, 12.347, 8.78], [8.471, 0.597, 8.847], [5.055, 7.846, 9.89], [4.883, 11.715, 10.2], [7.427, -7.803, 4.855], [1.276, -0.503, 4.866], [5.281, 0.668, 5.822], [7.23, -8.372, 6.362], [3.926, -0.958, 7.352], [4.703, 0.442, 7.3], [7.89, -8.177, 7.828], [9.376, -8.803, 7.861], [0.529, -0.335, 8.234], [3.364, -2.123, 8.308], [5.865, 0.543, 8.4], [6.969, -8.962, 8.905], [3.372, -1.593, 9.792], [2.968, 3.383, 8.321], [-0.032, -1.458, 4.852], [-6.176, 5.841, 4.865], [-2.15, 7.011, 5.822], [-0.25, -2.043, 6.346], [-3.377, 5.33, 7.378], [-2.777, 6.819, 7.288], [-3.326, 8.181, 10.739], [0.396, -1.893, 7.818], [1.881, -2.524, 7.836], [-6.905, 6.078, 8.212], [-4.027, 4.212, 8.329], [-1.757, 7.191, 8.468], [-2.377, 9.419, 10.394], [-0.526, -2.686, 8.886], [-4.011, 4.772, 9.809], [3.699, -4.629, 4.853], [-2.449, 2.677, 4.862], [1.525, 3.802, 5.844], [3.508, -5.204, 6.36], [0.229, 2.137, 7.407], [0.946, 3.569, 7.321], [2.128, 5.281, 10.655], [4.138, -4.987, 7.832], [5.595, -5.667, 7.945], [-3.165, 2.865, 8.25], [-0.362, 0.992, 8.38], [2.094, 3.792, 8.442], [1.176, 6.568, 10.478], [3.127, -5.671, 8.915], [-0.278, 1.526, 9.863], [-0.302, 6.26, 10.936], [-0.82, 6.94, 8.462], [2.085, 4.64, 9.905], [-3.995, 7.829, 7.447], [-2.737, 10.592, 11.38], [-3.041, 7.292, 10.497], [1.755, 7.73, 11.36], [3.64, 1.594, 7.562], [-0.142, 4.684, 7.638], [8.395, 9.875, 8.404], [-0.835, 9.1, 10.583], [4.623, 4.356, 11.51], [4.961, 3.213, 10.453], [3.931, 2.015, 10.503], [6.4, 2.65, 10.763], [3.773, 4.827, 11.437]], "held_atoms": [0, 1, 2, 3, 4, 5, 6, 7, 8, 9, 10, 11, 12, 13, 14, 15, 16, 17, 18, 19, 20, 21, 22, 23, 24, 25, 26, 27, 28, 29, 30, 31, 32, 33, 34, 35, 36, 37, 38, 39], "kicked_atoms": [97, 91, 102, 100, 106], "direction_of_the_kick": [0, 0, 1], "moves_of_over_0.2_Å_by_the_end_of_the_trial_at_13.49_eV": {"O 44": [-0.29, 0.06, 0.03], "O 49": [-0.11, -0.01, 0.77], "O 51": [-0.17, -0.34, 0.07], "F 54": [0.37, 0.01, 0.12], "O 60": [0.28, -0.29, 0.2], "Si 65": [-0.03, 0.02, 0.31], "F 68": [-0.41, 0.45, 0.02], "H 69": [-0.02, 0.34, 0.04], "O 81": [0.1, -0.22, 0.02], "O 91": [-0.11, 0.44, 3.52], "Si 92": [0.32, 0.06, 1.65], "O 93": [-0.02, 0.21, 0.49], "O 96": [-0.05, 0.26, -0.01], "Si 97": [0.13, 0.43, 4.4], "O 98": [0.47, -0.08, 1.44], "F 100": [0.18, 1.07, 3.24], "H 101": [-0.07, -0.56, 0.07], "H 102": [0.76, 1.2, 3.78], "F 103": [0.13, -0.02, 0.15], "F 106": [0.42, 0.6, 3.23], "F 107": [-0.17, -0.4, 0.12], "H 109": [-0.18, -0.33, -0.02], "H 115": [1.72, 0.0, 0.41]}}, "run_times": ["r²SCAN relaxation in VASP (116 atoms): 1,002 s on 32 vCPUs (AMD EPYC).", "single point in VASP (r²SCAN), 6 runs (111 to 116 atoms): 61 to 964 s each on 32 vCPUs (AMD EPYC, Intel Xeon).", "single points of a free atom or molecule in VASP, in several spin states (r²SCAN), 3 runs (5 atoms): 61 to 72 s each on 16 vCPUs (AMD EPYC).", "a leg of a r²SCAN trajectory in VASP, 20 runs (116 atoms): 1,113 to 4,954 s each on 32 vCPUs (AMD EPYC, Intel Xeon).", "single points in VASP (r²SCAN, r²SCAN+rVV10, PBEsol, RPBE), 2 runs (111 to 116 atoms): 160 to 218 s each on 32 vCPUs (AMD EPYC).", "single points of a free atom or molecule in VASP, in several spin states (r²SCAN, r²SCAN+rVV10, PBEsol, RPBE) (5 atoms): 69 s on 16 vCPUs (Intel Xeon).", "r²SCAN single point in VASP, with Bader's charges by critic2 (116 atoms): 130 s on 32 vCPUs (Intel Xeon).", "single points in VASP (r²SCAN, HSE06), 2 runs (111 to 116 atoms): 452 to 801 s each on 32 vCPUs (AMD EPYC, Intel Xeon).", "single points of a free atom or molecule in VASP, in several spin states (r²SCAN, HSE06) (5 atoms): 95 s on 16 vCPUs (AMD EPYC)."]}